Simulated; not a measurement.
{"formula": "Na2Pd2NpS4", "space_group": "C2/m", "property": "band gap", "method": {"name": "HSE06, without phonons or spin–orbit coupling", "program": "dft", "known_error": "In our tests HSE06 left no gap in two magnets that are measured to have one of about 1 eV or more."}, "notes": ["The calculation keeps the crystal's symmetry, so it could miss a gap that needs orbitals or charges to order, or atoms to pair.", "Spin–orbit coupling, which is left out, can open a gap in a partly filled 4d or 5d shell.", "The remaining notes are on the crystal's structure and ground state.", "A partly filled 5f shell has several states in r²SCAN, and a calculation can end in one that is up to 0.1 eV per atom above the lowest, with another gap and another ranking of the magnetic orders. In our tests, r²SCAN's volumes for metals with moments on uranium, plutonium or americium ran from 6% too small to 15% too large.", "The ground state's moments on neptunium are the spins alone, without the orbital moments that spin–orbit coupling brings. The real moments on neptunium, and their order, may be quite different, and in many such metals they vanish.", "DFT can miss strong correlation in the 5f bands of neptunium, so the real states at the Fermi level may be quite different.", "r²SCAN can give a metal moments that are too large, or that the real one lacks, and can choose the wrong order."], "structure": {"cell": {"a": 14.262, "b": 3.91, "c": 7.141, "beta": 112.36}, "sites": [["Na", "4i", 0.1301, 0, 0.5662], ["Pd", "4i", 0.3083, 0, 0.97], ["Np", "2a", 0, 0, 0], ["S", "4i", 0.1998, 0, 0.2189], ["S", "4i", 0.4838, 0, 0.2474]], "relaxed_in": "r²SCAN", "starting_structure": "a calculated one from the Alexandria database"}, "values": {"band_gap_eV": 0.0}, "ground_state": {"method": "r²SCAN", "program": "dft", "energy_above_hull_meV_per_atom": 130, "band_gap_eV": 0.0, "band_gap_with_spin_orbit_eV": 0.0, "magnetic_order": "antiferromagnetic"}, "notes_on_the_results": {"notes": ["The remaining notes are on the crystal's structure and ground state.", "Against the structure on which the magnetic orders were first compared, the lowest one's relaxation shifts atoms by up to 0.05 Å."]}, "run_times": {"this_property": ["HSE06 single point with band energies (18 atoms, 48 k-points, bands at 8 k-points, spin-polarised): 4.1 h on 16 vCPUs (AMD EPYC).", "PBEsol+U single point, 3 runs (18 atoms, 12 k-points, spin-polarised): 16 s to 2.1 min each on 4 vCPUs (Intel Xeon), summing to 3.1 min.", "PBEsol+U search for the lowest filling of the orbitals (18 atoms, 12 k-points, spin-polarised, light settings): 2.3 min on 4 vCPUs (Intel Xeon).", "HSE06 single point with band energies, unfinished (18 atoms, 48 k-points, bands at 8 k-points, spin-polarised): 10 h on 32 vCPUs (Intel Xeon).", "Together these used 387 vCPU-hours."]}}